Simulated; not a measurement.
{"material": "amorphous Si₉₀Ba₁₀ oxide", "family": "silicate glasses and oxynitrides", "design": {"base": "Si", "second": "Ba", "second_percent": 10, "third": null, "third_percent": 0, "fourth": null, "fourth_percent": 0, "nitrogen": 0}, "nominal_atomic_percent": {"Ba": 3.45, "O": 65.52, "Si": 31.03}, "method": "One cell of this glass, which learned potentials quenched from the melt and DFT then relaxed. One cell's values scatter about the glass's. Springs kept the hot anions from pairing. So fast a quench leaves more disorder than a real glass has, and the composition may really crystallise or unmix. VASP then calculated the cells in r²SCAN+rVV10 at one k-point, without spin. A cell counts as relaxed if no force is over 0.15 eV/Å. A learned potential proposes how the ions follow a strain or a field, and directions in which it slides are pinned. That can leave one cell's modulus a fifth too high. The moduli are Voigt's averages, an upper bound. Neighbours are counted within 1.32 times the cation's usual distance to its three nearest anions, and their means are over the cations. The mean bond length averages each kind of bond's median. The formation energy is from the elements' crystals and molecules, whose runs had their own cutoff and k-meshes, with no correction. The electrons' responses are plain r²SCAN's. The spectrum is of independent electrons on a finer mesh, with the empty bands raised by HSE06's shift. Tauc's line is fitted where α is 30,000 to 200,000 per cm, and no gap is given where it ends well below the cells' lowest transitions. The index is at 633 nm, from ε∞ in a finite field, with that spectrum's dispersion.", "check_against_measurements": {"summary": "Against measurements on dense films and bulk glasses of oxides and oxynitrides, this method's mean error, and its root-mean-square error in a change, were: density 1% low and 5% (45 cases); Young's modulus 18% low and 21% (29 cases); index 1% high and 3% (34 cases); dielectric constant κ 3% low and 37% (76 cases); Tauc gap 13% low and 23% (31 cases, and 1 with no value). Over amorphous materials of all sorts, they were 1% high and 2% for 50 bond lengths, and 1% high and 13% for 53 coordination numbers. No formation energy or thermal conductivity was compared.", "properties": {"density": {"bar": "met", "least_change_taken_as_resolved": "12%"}, "Young's modulus": {"bar": "missed, with an error in a change of 21% (23% among films), against a bar of 11% and 64% for predicting no change", "least_change_taken_as_resolved": "26%"}, "refractive index": {"bar": "missed, with an error in a change of 4.1% among films, against a bar of 3.5% and 19% for predicting no change", "least_change_taken_as_resolved": "7%"}, "dielectric constant κ": {"bar": "missed, with an error in a change of 37% (45% among films), against a bar of 15% and 90% for predicting no change", "least_change_taken_as_resolved": "57%"}, "Tauc gap": {"bar": "missed, with an error in a change of 23%, against a bar of 9% and 39% for predicting no change", "least_change_taken_as_resolved": "26%"}, "mean bond length": {"bar": "missed, with an error in a change of 2.7% among films, against a bar of 2% and 22% for predicting no change", "least_change_taken_as_resolved": "4%"}, "mean coordination number": {"bar": "missed, with an error in a change of 13% (15% among films), against a bar of 10% and 69% for predicting no change", "least_change_taken_as_resolved": "17%"}}}, "atoms_in_the_cell": {"Ba": 3, "O": 65, "Si": 31}, "density_g_per_cm3": 2.709, "youngs_modulus_gpa": 58.286, "mean_coordination": 4.412, "mean_bond_length_angstrom": 1.819, "formation_energy_ev_per_atom": -2.995, "static_dielectric_constant": 5.196, "refractive_index": 1.526, "tauc_gap_ev": 6.54, "bulk_modulus_gpa": 49.723, "shear_modulus_gpa": 22.338, "electronic_dielectric_constant": 2.301, "hse06_gap_between_levels_at_gamma_ev": 5.502, "failures": [], "structure_from_the_learned_potential": {"cubic_cell_side_angstrom": 11.283, "positions_angstrom": {"Ba": [[6.904, 4.748, 10.11], [4.031, 9.64, 3.635], [2.169, 10.265, 10.546]], "O": [[8.851, 2.845, 2.963], [9.137, 5.461, 9.94], [0.834, 2.209, 8.638], [3.438, 5.333, 3.581], [10.38, 1.158, 10.125], [9.027, 1.032, 1.083], [7.619, 2.308, 10.256], [4.234, 2.222, 3.053], [8.417, 8.263, 5.595], [4.66, 2.889, 0.508], [7.367, 9.933, 0.045], [0.008, 7.054, 9.317], [9.218, 8.027, 10.656], [5.059, 0.329, 0.0], [1.73, 1.373, 3.548], [0.582, 8.377, 1.561], [10.282, 6.488, 5.314], [10.646, 4.145, 4.241], [4.676, 6.693, 0.145], [10.143, 1.696, 4.941], [2.216, 6.174, 8.094], [11.279, 10.602, 2.845], [2.177, 6.28, 1.149], [3.203, 5.066, 10.18], [2.972, 1.685, 10.15], [6.816, 8.971, 7.664], [3.76, 5.483, 6.16], [8.995, 7.284, 7.648], [6.642, 2.086, 1.889], [2.949, 3.586, 8.121], [0.299, 6.235, 3.001], [5.831, 3.877, 6.271], [8.473, 11.11, 5.79], [4.736, 10.54, 7.191], [7.946, 0.332, 3.294], [1.661, 8.842, 8.228], [2.809, 3.234, 5.049], [2.262, 10.149, 6.266], [11.141, 8.537, 6.626], [8.346, 3.576, 5.468], [2.421, 10.843, 1.781], [6.627, 1.58, 5.214], [0.462, 10.877, 8.445], [9.876, 1.227, 7.526], [7.381, 2.431, 7.639], [6.569, 6.531, 6.902], [5.072, 9.179, 0.964], [2.449, 7.593, 10.251], [7.119, 7.492, 0.87], [4.922, 5.38, 8.197], [0.425, 1.32, 1.214], [10.773, 10.404, 0.319], [3.696, 0.725, 5.165], [6.093, 10.302, 4.6], [2.912, 1.007, 7.676], [6.864, 0.094, 8.688], [10.869, 6.234, 0.453], [9.216, 8.98, 1.811], [1.373, 5.448, 5.242], [5.757, 5.845, 4.758], [5.236, 9.637, 9.649], [5.293, 2.089, 9.248], [5.579, 4.479, 2.378], [11.194, 10.864, 6.015], [5.127, 7.14, 2.641]], "Si": [[3.102, 6.367, 11.11], [10.995, 1.038, 8.649], [9.485, 3.072, 4.433], [8.275, 8.629, 0.513], [1.507, 7.39, 8.871], [9.833, 7.694, 6.276], [3.365, 5.091, 8.516], [7.228, 0.1, 4.748], [10.079, 6.631, 10.332], [5.774, 10.163, 11.099], [3.113, 1.915, 4.195], [9.913, 0.529, 6.038], [10.746, 9.546, 1.726], [2.433, 2.183, 8.648], [7.045, 2.852, 6.127], [8.121, 1.571, 2.3], [6.924, 1.704, 9.001], [5.416, 5.447, 6.43], [4.545, 1.764, 10.635], [2.832, 4.855, 5.017], [1.193, 0.398, 2.363], [5.02, 5.653, 3.381], [5.922, 10.156, 8.222], [5.28, 2.91, 2.023], [11.271, 5.595, 4.446], [10.424, 0.746, 0.374], [0.643, 6.738, 1.53], [5.533, 7.608, 1.155], [7.579, 7.761, 6.932], [0.775, 9.856, 7.075], [3.405, 11.245, 6.587]]}}, "structure_relaxed_by_dft": {"cubic_cell_side_angstrom": 11.249, "positions_angstrom": {"Ba": [[6.908, 4.698, 10.005], [3.947, 9.538, 3.663], [2.166, 10.245, 10.55]], "O": [[8.783, 2.834, 2.944], [9.132, 5.453, 9.882], [0.808, 2.225, 8.544], [3.435, 5.316, 3.591], [10.363, 1.175, 10.092], [8.996, 1.011, 1.084], [7.601, 2.234, 10.258], [4.199, 2.244, 3.029], [8.398, 8.208, 5.577], [4.634, 2.916, 0.486], [7.326, 9.925, 0.068], [0.024, 7.084, 9.302], [9.189, 8.027, 10.629], [4.991, 0.338, 0.011], [1.697, 1.41, 3.562], [0.605, 8.373, 1.575], [10.256, 6.444, 5.327], [10.607, 4.125, 4.209], [4.686, 6.647, 0.13], [10.079, 1.677, 4.907], [2.208, 6.177, 8.055], [11.226, 10.595, 2.863], [2.191, 6.269, 1.153], [3.173, 5.04, 10.131], [2.937, 1.707, 10.094], [6.748, 8.884, 7.631], [3.756, 5.496, 6.164], [9.011, 7.312, 7.66], [6.59, 2.053, 1.866], [2.937, 3.587, 8.049], [0.314, 6.236, 3.011], [5.768, 3.83, 6.204], [8.46, 11.005, 5.755], [4.725, 10.512, 7.164], [7.889, 0.309, 3.282], [1.686, 8.843, 8.194], [2.822, 3.221, 5.077], [2.275, 10.117, 6.213], [11.141, 8.525, 6.568], [8.301, 3.56, 5.447], [2.414, 10.816, 1.827], [6.613, 1.513, 5.258], [0.468, 10.854, 8.416], [9.804, 1.195, 7.496], [7.359, 2.495, 7.654], [6.65, 6.407, 6.919], [5.016, 9.143, 0.954], [2.473, 7.587, 10.22], [7.1, 7.486, 0.892], [4.922, 5.356, 8.178], [0.425, 1.333, 1.22], [10.753, 10.38, 0.322], [3.706, 0.714, 5.116], [6.057, 10.203, 4.604], [2.902, 1.013, 7.625], [6.879, 0.082, 8.595], [10.845, 6.24, 0.455], [9.191, 8.963, 1.827], [1.37, 5.422, 5.246], [5.75, 5.87, 4.765], [5.223, 9.628, 9.619], [5.283, 2.057, 9.21], [5.583, 4.475, 2.388], [11.19, 10.857, 5.984], [5.093, 7.122, 2.632]], "Si": [[3.105, 6.338, 11.069], [10.946, 1.045, 8.605], [9.436, 3.061, 4.404], [8.249, 8.625, 0.526], [1.522, 7.396, 8.845], [9.826, 7.675, 6.261], [3.351, 5.086, 8.465], [7.193, 0.039, 4.742], [10.055, 6.633, 10.297], [5.73, 10.148, 11.082], [3.103, 1.92, 4.184], [9.873, 0.506, 6.003], [10.72, 9.533, 1.735], [2.406, 2.192, 8.584], [7.01, 2.826, 6.118], [8.068, 1.547, 2.284], [6.916, 1.676, 8.973], [5.422, 5.416, 6.423], [4.51, 1.776, 10.593], [2.833, 4.838, 5.03], [1.179, 0.419, 2.385], [5.016, 5.646, 3.387], [5.91, 10.112, 8.183], [5.254, 2.916, 2.003], [11.239, 5.567, 4.441], [10.394, 0.757, 0.372], [0.657, 6.732, 1.535], [5.512, 7.582, 1.149], [7.577, 7.705, 6.924], [0.797, 9.844, 7.043], [3.411, 11.22, 6.544]]}}, "run_times": ["melt and quench on the learned potential PET-MAD-S 1.6 (with VASP's single points, to correct its pressure), 6 runs (99 to 101 atoms): 3,433 to 7,844 s each on 4 vCPUs (AMD EPYC, Intel Xeon).", "r²SCAN+rVV10 relaxation in VASP, 6 runs (99 to 101 atoms): 380 to 990 s each on 16 vCPUs (AMD EPYC).", "r²SCAN response to a field in VASP, 4 runs (99 to 101 atoms): 1,263 to 1,855 s each on 16 vCPUs (AMD EPYC).", "r²SCAN+rVV10 force constants in VASP, 4 runs (99 to 101 atoms): 427 to 1,060 s each on 16 vCPUs (AMD EPYC).", "r²SCAN+rVV10 elastic constants in VASP, 6 runs (99 to 101 atoms): 826 to 1,440 s each on 16 vCPUs (AMD EPYC, Intel Xeon).", "HSE06 levels in VASP, 4 runs (99 to 101 atoms): 199 to 246 s each on 16 vCPUs (AMD EPYC).", "r²SCAN optical spectrum in VASP, 4 runs (99 to 101 atoms): 465 to 802 s each on 16 vCPUs (AMD EPYC).", "r²SCAN response to a field in VASP (again, by damped steps, as the Born charges had missed their sum rule) (101 atoms): 4,100 s on 16 vCPUs (AMD EPYC)."]}